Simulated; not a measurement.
{"formula": "AgPtAsS2", "space_group": "Cmc2_1", "property": "elastic stiffness", "method": {"name": "r²SCAN, from the stresses under strains of about 1% with the atoms relaxed, at 0 K", "program": "dft", "known_error": "In our tests of r²SCAN on semiconductors and insulators without moments, the bulk modulus was typically 6% from the measured one (167 crystals), and the shear modulus 4%, mostly too high (57)."}, "notes": ["The constants are the independent ones, in Voigt's notation, with x along a and y in the plane of a and b.", "The first three moduli are a polycrystal's, as Hill's means of Reuss's and Voigt's bounds, and they give the sound speeds and the Debye temperature. The hydrostatic bulk modulus is a single crystal's, in the limit of zero pressure. The minimum conductivity is Cahill's estimate of what vibrations alone would carry in the same solid fully disordered, at high temperature, and isn't the crystal's.", "An elastically stable crystal can still have unstable vibrations.", "The values leave out spin–orbit coupling.", "The remaining notes are on the crystal's structure and ground state.", "r²SCAN puts Cu's and Ag's filled d levels too high, so such a compound's gap is typically 0.6 to 1.1 eV too narrow, and can close."], "caution": "Some of these results are doubtful; see the notes after them.", "values": {"bulk_modulus_GPa": 102, "shear_modulus_GPa": 24.8, "young_modulus_GPa": 68.9, "poisson_ratio": 0.39, "elastically_stable": true, "elastic_constants_GPa": {"C11": 151, "C12": 84.7, "C13": 54.2, "C22": 153, "C23": 66.7, "C33": 205, "C44": 4.6, "C55": 37.3, "C66": 28.3}, "density_g_per_cm3": 7.57, "hydrostatic_bulk_modulus_GPa": 102, "bulk_modulus_bounds_GPa": [102, 102], "shear_modulus_bounds_GPa": [15.4, 34.3], "universal_anisotropy_index": 6.1, "bulk_over_shear_modulus": 4.1, "young_moduli_along_x_y_z_GPa": [102, 98.2, 173], "linear_compressibilities_along_x_y_z_per_TPa": [3.82, 3.19, 2.82], "longitudinal_sound_speed_km_per_s": 4.22, "transverse_sound_speed_km_per_s": 1.81, "mean_sound_speed_km_per_s": 2.05, "debye_temperature_K": 227, "minimum_lattice_thermal_conductivity_W_per_m_K": 0.6}, "structure": {"cell": {"a": 3.789, "b": 17.255, "c": 5.93}, "sites": [["Ag", "4a", 0, 0.0373, 0], ["Pt", "4a", 0, 0.316, 0.0099], ["As", "4a", 0, 0.2676, 0.4019], ["S", "4a", 0, 0.0989, 0.6107], ["S", "4a", 0, 0.3695, 0.6374]], "relaxed_in": "r²SCAN", "starting_structure": "a calculated one, made by putting other elements into a structure from the Materials Project or the Crystallography Open Database and relaxing it with the learned potential PET-OMat"}, "ground_state": {"method": "r²SCAN", "program": "dft", "energy_above_hull_meV_per_atom": 0, "magnetic_order": "none"}, "notes_on_the_results": {"notes": ["The crystal is so anisotropic that its polycrystal's shear modulus, and what follows from that, is only a rough guide."]}, "run_times": {"this_property": ["r²SCAN relaxation in a fixed cell for the elastic constants, 7 runs (10 atoms, 3,888 k-points): from 4.4 min (2 steps) to 15 min (6 steps) on 16 vCPUs, summing to 84 min.", "r²SCAN single point for the elastic constants (10 atoms, 3,888 k-points): 80 s on 16 vCPUs (AMD EPYC).", "Together these used 23 vCPU-hours."]}}